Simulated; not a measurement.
{"formula": "VRhGe", "space_group": "P4/nmm", "property": "plasma frequency and Fermi velocity", "method": {"name": "r²SCAN", "program": "The DFT code and BoltzTraP2 26.3.1", "known_error": "In our tests on 28 metals, its plasma frequencies missed the measured ones by 13% in the median and were mostly too high, most of all in the magnets Fe and FeSn, at 1.7 and 2.6 times the measured."}, "notes": ["BoltzTraP2 interpolated the bands from 550 irreducible k-points. The sums over the Fermi surface are at 300 K, without spin–orbit coupling. The plasma frequency is Drude's, unscreened. All electrons are taken to have one mean free path λ, which isn't calculated. Correlations that make electrons heavier are left out.", "These are the figures of the magnetic order that is given, and can change much with that order."], "caution": "The crystal's structure or ground state is in some doubt; see the notes after the results.", "structure": {"origin_choice": 2, "cell": {"a": 3.585, "c": 6.613}, "sites": [["V", "2a", 0.75, 0.25, 0], ["Rh", "2c", 0.25, 0.25, 0.3441], ["Ge", "2c", 0.25, 0.25, 0.7105]], "relaxed_in": "r²SCAN", "starting_structure": "a calculated one from the Alexandria database"}, "values": {"plasma_frequency_eV": 1.8, "rms_fermi_velocity_1e5_m_per_s": 2.44, "resistivity_times_mean_free_path_1e-16_ohm_m2": 41.9, "lowest_plasma_frequency_eV": 1.67, "highest_plasma_frequency_eV": 1.86, "resistivity_times_mean_free_path_along_best_axis_1e-16_ohm_m2": 36.2, "resistivity_times_mean_free_path_along_worst_axis_1e-16_ohm_m2": 61.6}, "ground_state": {"method": "r²SCAN", "program": "dft", "energy_above_hull_meV_per_atom": 36, "magnetic_order": "antiferromagnetic"}, "notes_on_the_results": {"notes": ["The plasma frequency is 1.86 eV in the ab plane and 1.67 along c, with a root mean square of 1.80. On their own k-mesh, these sums have 0.29 states per eV and atom at the Fermi level.", "The resistivity times λ is 36.2 × 10⁻¹⁶ Ω m² in the ab plane and 61.6 along c, with a harmonic mean of 41.9.", "The remaining notes are on the crystal's structure and ground state.", "The crystal lies 36 meV per atom above another structure of this formula, one built by analogy with a form of TaRhGe, in space group Pnma.", "Only some starts reach its moments, and DFT often gives such a metal moments that the real one lacks, so this one's may not be real."]}, "run_times": {"this_property": ["r²SCAN single point with band energies (6 atoms, 980 k-points, bands at 90 k-points, spin-polarised): 41 s on 4 vCPUs (AMD EPYC).", "r²SCAN single point with band energies, 4 runs (6 atoms, 980 k-points, spin-polarised): from 14 s (bands at 220 k-points) to 25 s (bands at 320 k-points) on 16 vCPUs (AMD EPYC), summing to 74 s.", "BoltzTraP2, band interpolation and Boltzmann transport, 3 runs (6 atoms, 8 bands): from 4 s (90 irreducible k-points) to 8 s (550 irreducible k-points) on 4 vCPUs (AMD EPYC), summing to 17 s.", "Together these used 24 vCPU-minutes."]}}